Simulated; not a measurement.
{"formula": "Ti3Ru4Ge", "space_group": "Pmmm", "property": "vacancy", "of": {"defect": "Ge vacancy", "charge": 0}, "method": {"name": "r²SCAN supercell, relaxed in a fixed cell", "program": "dft", "known_error": "In 25 pure metals the vacancy's energy was 0.3 eV from the measured one on average and up to 1.1 eV off; no alloy or metallic compound was checked, and of magnetic compounds only two oxides, whose O vacancies were 0.3 and 0.9 eV too high."}, "notes": ["It is in a supercell of 64 atoms that repeats every 10.5 Å.", "In the compound the chemical potential of Ge is at most its element's, and wherever it is lower, the vacancy costs less by as much."], "caution": "Some of these results are doubtful; see the notes after them.", "values": {"formation_energy_with_its_atom_put_in_its_element_eV": 3.03, "the_same_with_no_atom_moved_eV": 3.37, "element_as": "Ge (space group Fd-3m)", "change_of_net_moment_muB": 0.0}, "structure": {"cell": {"a": 3.072, "b": 4.281, "c": 8.603}, "sites": [["Ti", "1a", 0, 0, 0], ["Ti", "2r", 0, 0.5, 0.2546], ["Ru", "1f", 0.5, 0.5, 0], ["Ru", "1h", 0.5, 0.5, 0.5], ["Ru", "2s", 0.5, 0, 0.2517], ["Ge", "1c", 0, 0, 0.5]], "relaxed_in": "r²SCAN", "starting_structure": "a calculated one from the Alexandria database"}, "ground_state": {"method": "r²SCAN", "program": "dft", "energy_above_hull_meV_per_atom": 47, "magnetic_order": "none"}, "notes_on_the_results": {"notes": ["Relaxing moves the nearest atoms: 8 Ru by 0.04 Å outwards on average; 4 Ti by 0.07 Å inwards; 2 Ge by 0.12 Å inwards.", "The defect shifts the Fermi level of so small a cell, so the energy can lie 0.5 eV above a lone defect's.", "A learned potential (PET-OMat) gave DFT its first guess, and found no other low minimum by pushing the atoms around this vacancy."]}, "run_times": {"this_property": ["The learned potential PET-OMat, relaxations of a supercell with a vacancy (63 atoms, 1 defect position): 28 s on 16 vCPUs (AMD EPYC).", "r²SCAN relaxation in a fixed cell, 2 runs (3×3×3 k-mesh, 4 steps): 29 s (64 atoms) and 30 s (63 atoms) on 16 vCPUs (AMD EPYC).", "r²SCAN single point, 5 runs: from 11 s (8 atoms, 1,536 k-points) to 69 s (63 atoms, 192 k-points) on 16 vCPUs (AMD EPYC), summing to 3.3 min.", "r²SCAN single point (8 atoms, 216 k-points): 6 s on 4 vCPUs (AMD EPYC).", "Together these used 76 vCPU-minutes.", "Its runs, timed or not, include those on the perfect crystal, but not any shared ones behind its element's energy."]}}